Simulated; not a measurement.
{"formula": "Mg2Pd8Al", "space_group": "C2/m", "property": "electric field gradients and quadrupole couplings", "method": {"name": "r²SCAN", "program": "our DFT code", "known_error": "In our tests on 74 crystals, 83 quadrupole couplings of various elements lay typically 10% from the measured ones, and within 25% four times in five, though small ones can be far off."}, "notes": ["The gradients are for atoms at rest. Vzz is the tensor's principal value of largest size. A coupling is the size of eQVzz/h, for the isotope's tabulated quadrupole moment Q (Stone, IAEA, INDC(NDS)-0833, 2021). A site's number counts its element's sites in the structure's order."], "caution": "Some of these results are doubtful; see the notes after them.", "structure": {"cell": {"a": 13.949, "b": 4.079, "c": 6.005, "beta": 104.47}, "sites": [["Mg", "4i", 0.2801, 0, 0.3459], ["Pd", "4i", 0.093, 0, 0.4481], ["Pd", "4i", 0.1737, 0, 0.9146], ["Pd", "4i", 0.3548, 0, 0.8079], ["Pd", "4i", 0.4616, 0, 0.2635], ["Al", "2a", 0, 0, 0]], "relaxed_in": "r²SCAN", "starting_structure": "a calculated one from the Alexandria database"}, "values": {"sites": {"Mg": {"Vzz_1e21_V_per_m2": -0.42, "asymmetry": 0.18, "isotope": "25Mg", "quadrupole_coupling_size_MHz": 2.0, "highest_NQR_line_MHz": 0.596}, "Pd1": {"Vzz_1e21_V_per_m2": 2.83, "asymmetry": 0.7, "isotope": "105Pd", "quadrupole_coupling_size_MHz": 45.2, "highest_NQR_line_MHz": 12.6}, "Pd2": {"Vzz_1e21_V_per_m2": 3.38, "asymmetry": 0.51, "isotope": "105Pd", "quadrupole_coupling_size_MHz": 53.9, "highest_NQR_line_MHz": 15.4}, "Pd3": {"Vzz_1e21_V_per_m2": 4.63, "asymmetry": 0.88, "isotope": "105Pd", "quadrupole_coupling_size_MHz": 73.9, "highest_NQR_line_MHz": 19.9}, "Pd4": {"Vzz_1e21_V_per_m2": 3.73, "asymmetry": 0.84, "isotope": "105Pd", "quadrupole_coupling_size_MHz": 59.5, "highest_NQR_line_MHz": 16.1}, "Al": {"Vzz_1e21_V_per_m2": -0.95, "asymmetry": 0.94, "Vzz_axis": "at 26° to its shortest bond (to Pd)", "isotope": "27Al", "quadrupole_coupling_size_MHz": 3.35, "highest_NQR_line_MHz": 0.896}}}, "ground_state": {"method": "r²SCAN", "program": "our DFT code", "energy_above_hull_meV_per_atom": 37, "magnetic_order": "none"}, "notes_on_the_results": {"notes": ["By Löwdin's projections, Al's p orbital along the axis of Vzz holds 0.73 electrons, and the two across it 0.69 each on average. These counts move charge from anions to cations, so they compare only between sites with like neighbours, and to about 0.03 electron. In our tests an imbalance of under 0.2 electron followed the gradient poorly.", "The gradient at Pd1, Pd2, Pd3 and Pd4 is what is left of large parts that cancel. In our repeats of gradients over 0.3 × 10²¹ V/m² that passed our other checks, our DFT code's and VASP's sizes differed by over a quarter at 3 of 36 sites of Pd and 12 of 55 of Pt.", "At Mg, Pd1, Pd2, Pd3 and Pd4, a coarser mesh of k-points may change the gradient by up to a quarter, or by 0.04 × 10²¹ V/m² where it is small.", "Where the asymmetry is near 1, Vzz's sign and axis say little."]}, "run_times": {"this_property": ["Our DFT code, r²SCAN single point with electric field gradients, 2 runs (11 atoms): 13 s (600 k-points) and 26 s (1,280 k-points) on 16 vCPUs (AMD EPYC).", "Our DFT code, r²SCAN single point (11 atoms, 600 k-points): 28 s on 16 vCPUs (AMD EPYC).", "Together these used 18 vCPU-minutes."]}}